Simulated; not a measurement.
{"subject": "A step of wet etching: the Si–H bond of SiH₂(OH)–H, attacked in water by OH⁻, with 3 further water molecules", "context": "The molecule can be a dissolved product of etching. The etchant is met in TMAH, KOH and ammonia baths. Clusters and etchants are crossed systematically, so this needn't be a workable etch, and one step's rate isn't a film's etch rate.", "cluster_smiles": "O[SiH2:1][H:2]", "etchant_smiles": "[OH-:3]", "numbered_atoms": "1 is the centre, 2 leaves it, and 3 or an atom like it attacks. Protons on N, O, S and halogens are free to move, so the names are of the starting forms.", "total_charge": -1, "method": {"search": "A learned potential (OrbMol-v2), with a correction for the solvent that we fitted to DFT, searched at random for the complexes, intermediates and saddles, with protons passing directly or by way of the other molecules. It kept only paths on which the named etchant breaks the named bond, though a water may bind the centre too, and which leave the cluster's other bonds whole. So an attack by another of the molecules, on another bond or on a capping group may be faster. Most of that search ran on a quicker network that we taught to copy the potential, which then refined the lowest. All structures are closed shells, so no path by way of radicals, or of the solid's own electrons and holes, was searched.", "structures_and_vibrations": "B3LYP-D4 in PySCF, in a C-PCM continuum of water with SMD's radii (but at least 2 Å for metals), then converged the lowest candidates, followed each saddle downhill to both its ends by relaxations in short steps, and gave the vibrations, by differences of its forces. Its basis is def2-SVP on H to F, and def2-TZVP on heavier atoms without the main groups' f functions, with diffuse functions on N, chalcogens and halogens. Every structure, vibration and energy here is from DFT or beyond. ", "energies": "Final energies are single points by PySCF, in the def2-TZVPD basis with density fitting, in SMD's continuum of water at 25 °C, with SMD18's radii for Br and I and at least 2 Å for each metal. Elements past Kr have def2's scalar-relativistic core potentials, and there is no other relativity, no spin–orbit coupling and no counterpoise correction. The second continuum is C-PCM, with 1.2 times the van der Waals radii (1.32 Å for H, and at least 2.4 Å for metals) and no surface tensions. The values in a vacuum are on the same structures. There most ions with two or more negative charges don't bind their last electrons, which only the basis holds in. CCSD(T) is a composite estimate of its basis limit in a vacuum, with ωB97M-V's solvation energy added: Hartree–Fock in quadruple zeta, MP2's correlation extrapolated from triple and quadruple zeta (both by PySCF), and Psi4's DLPNO-CCSD(T) less its local MP2 in triple zeta, with its normal cut-offs, but for a tight one on pairs and looser ones on triples. The bases are jun-cc-pV(n+d)Z for H, B to F and Al to Cl, cc-pwCVnZ for the d block, and aug-cc-pwCVnZ less its highest diffuse shell for the heavier p block, with core potentials from Cu on. The d block's outer cores and the heavier p block's d shells are correlated, and other cores are frozen. On 14 small reactions of ours, the local approximation was 0.014 eV (0.6% of their mean size) from canonical CCSD(T) on average, and at most 0.04 eV (3%), and bound every complex a little too weakly.", "charges_and_bond_orders": "Charges, Wiberg's bond orders (both in intrinsic atomic orbitals) and frontier levels are ωB97M-V's in SMD. Atoms are numbered by their lines in that point's own structure, and angles are in degrees.", "free_energies": "A free energy adds to each method's energy the zero-point and thermal terms of a rigid rotor and harmonic oscillator, with Grimme's free-rotor entropy for soft modes, at 1 mol/L. Each state is the lowest arrangement that was found for it, with no symmetry number or entropy of conformers, so values are for one bond. Changes of conformer and of hydrogen bonds, the moves of protons away from an intermediate's centre or within the reactants' and products' complexes, and a metal's uptake of water are all taken to be fast.", "barriers_and_rates": "The barrier is the largest rise in free energy along the path, from the separate reactants, their complex, or any intermediate that is reached before that rise's top. B3LYP-D4, with estimated thermal terms, judges which minima off the path are so reached. But where such a minimum seemed deep enough to raise the barrier, and its way in lay within about 30 kJ/mol of that top, ωB97M-V at 25 °C settles it for all methods. Every method's barrier is along the path that is lowest by ωB97M-V, which needn't be its own lowest. Rates are Eyring's, with no tunnelling or recrossing. The continuum is that of pure water at 25 °C at every temperature, which is a rough stand-in for a hot or concentrated bath, and its own entropy is counted in the energy. Bringing molecules together costs a gas's entropy here, so a barrier from the separate reactants probably grows too fast with temperature, by roughly 15 kJ/mol in 100 K, and these rates give no reliable activation energy."}, "known_errors": "These calculations missed their check against measurements, in every method. On 31 measured rates of molecules in water, ωB97M-V's barriers are 13 kJ/mol (17%) off on average, which is over a hundredfold in rate. It orders 49 of 53 clearly different pairs of molecules' rates rightly, but its differences are about as far off as the measured ones are large. Against 19 etch rates of Si, Ge and their compounds, each taken as one site's barrier, it's 27 kJ/mol (30%) off, and orders only 16 of 21 clear pairs rightly, so it doesn't predict selectivities. Its 22 activation energies are 30 kJ/mol (51%) too low on average. No molecule tested an oxidation, fluoride's attack on Si, or any bond of Si or Ge but Si–O, and nothing tested HfO₂, ZrO₂, a low-k film or any III–V compound but AlN. For Si–Si and Si–H bonds, ωB97M-V's barriers are 4 kJ/mol (5%) off on average against five etch rates of silicon, in baths with no oxidant. Water's own path also runs in such a bath, so a barrier above water's doesn't mean that this etchant slows the step. In our own tests, three new searches in place of the one, with an earlier and less thorough way of following them up, moved 102 barriers by 4 kJ/mol (6%) on average, 13 of them by over 10, and by at most 26. Converging and vibrating the structures again in a triple-zeta basis on every atom moved 21 smaller cases' barriers by 1.2 kJ/mol (1.4%) on average, and by at most 4. The forces leave out the grid's response. Adding it, on a finer grid, moved 34 structures' free energies by 0.3 kJ/mol on average (0.4% of a typical barrier), and by at most 3.", "separate_reactants": {"about": "The zero of every level is the cluster alone at 1 mol/L, and the etchant together with its waters at 1 mol/L, each in the continuum.", "cluster": {"centre": "Si2", "centre's_charge": 1.05, "centre's_neighbours": [{"atoms": "Si2–H4", "group": "H, which leaves", "length_ang": 1.485, "bond_order": 0.91, "charge": -0.19}, {"atoms": "Si2–O1", "group": "OH", "length_ang": 1.662, "bond_order": 0.75, "charge": -0.92, "hydrogen_bonds_accepted": 0, "angle_from_the_leaving_atom": 111}, {"atoms": "Si2–H5", "group": "H", "length_ang": 1.485, "bond_order": 0.91, "charge": -0.19, "angle_from_the_leaving_atom": 109}, {"atoms": "Si2–H6", "group": "H", "length_ang": 1.479, "bond_order": 0.93, "charge": -0.17, "angle_from_the_leaving_atom": 110}], "highest_filled_eV": -11.033, "lowest_empty_eV": 0.998}, "etchant_with_its_waters": {"molecules": "OH⁻ + 3 H₂O", "highest_filled_eV": -9.85}}, "mechanism": "associative: the centre takes a new group, and the bond breaks afterwards", "lowest_path_found": [{"point": "the reactants' complex", "molecules": "SiH₃O⁻ + 4 H₂O", "free_energy_at_25_C_kJ_per_mol": {"ωB97M-V": -12.0, "PBE0-D3(BJ)": -12.5, "r²SCAN-D4": -17.8, "LC-ωPBE-D3(BJ)": -6.2, "CCSD(T)": -13.0, "ωB97M-V in C-PCM": -16.2}, "energy_without_thermal_terms_by_ωB97M-V_kJ_per_mol": -73.3, "centre": "Si2", "centre's_charge": 1.02, "centre's_neighbours": [{"atoms": "Si2–H3", "group": "H, which leaves", "length_ang": 1.498, "bond_order": 0.88, "charge": -0.22}, {"atoms": "Si2–O1", "group": "O", "length_ang": 1.609, "bond_order": 0.91, "charge": -1.05, "hydrogen_bonds_accepted": 3, "angle_from_the_leaving_atom": 113}, {"atoms": "Si2–H9", "group": "H", "length_ang": 1.498, "bond_order": 0.88, "charge": -0.22, "angle_from_the_leaving_atom": 106}, {"atoms": "Si2–H10", "group": "H", "length_ang": 1.498, "bond_order": 0.88, "charge": -0.22, "angle_from_the_leaving_atom": 106}]}, {"point": "saddle 1", "what": "Between the two ends of its descents, Si2–O6 forms and H11 moves from O6 to O4.", "unstable_mode_per_cm": "120i", "that_mode_mostly_changes": ["Si2–O6"], "free_energy_at_25_C_kJ_per_mol": {"ωB97M-V": 42.8, "PBE0-D3(BJ)": 43.2, "r²SCAN-D4": 37.6, "LC-ωPBE-D3(BJ)": 49.0, "CCSD(T)": 46.5, "ωB97M-V in C-PCM": 34.2}, "energy_without_thermal_terms_by_ωB97M-V_kJ_per_mol": -20.8, "centre": "Si2", "centre's_charge": 1.03, "centre's_neighbours": [{"atoms": "Si2–H3", "group": "H, which leaves", "length_ang": 1.483, "bond_order": 0.89, "charge": -0.21}, {"atoms": "Si2–O1", "group": "OH", "length_ang": 1.665, "bond_order": 0.75, "charge": -0.93, "hydrogen_bonds_accepted": 0, "angle_from_the_leaving_atom": 118}, {"atoms": "Si2–O6", "group": "OH", "length_ang": 2.503, "bond_order": 0.15, "charge": -0.91, "hydrogen_bonds_accepted": 2, "angle_from_the_leaving_atom": 76}, {"atoms": "Si2–H9", "group": "H", "length_ang": 1.506, "bond_order": 0.86, "charge": -0.24, "angle_from_the_leaving_atom": 103}, {"atoms": "Si2–H10", "group": "H", "length_ang": 1.481, "bond_order": 0.89, "charge": -0.21, "angle_from_the_leaving_atom": 114}], "other_changing_bonds": [{"atoms": "O4–H11", "length_ang": 1.05, "bond_order": 0.62}, {"atoms": "O6–H11", "length_ang": 1.464, "bond_order": 0.24}]}, {"point": "intermediate 1", "what": "an adduct", "molecules": "SiH₅O₂⁻ + 3 H₂O", "free_energy_at_25_C_kJ_per_mol": {"ωB97M-V": 13.3, "PBE0-D3(BJ)": 16.7, "r²SCAN-D4": 15.2, "LC-ωPBE-D3(BJ)": 18.4, "CCSD(T)": 15.5, "ωB97M-V in C-PCM": 7.6}, "energy_without_thermal_terms_by_ωB97M-V_kJ_per_mol": -55.0, "centre": "Si2", "centre's_charge": 1.02, "centre's_neighbours": [{"atoms": "Si2–H3", "group": "H, which leaves", "length_ang": 1.495, "bond_order": 0.87, "charge": -0.24}, {"atoms": "Si2–O1", "group": "OH", "length_ang": 1.843, "bond_order": 0.48, "charge": -0.93, "hydrogen_bonds_accepted": 1, "angle_from_the_leaving_atom": 87}, {"atoms": "Si2–O4", "group": "OH", "length_ang": 1.843, "bond_order": 0.48, "charge": -0.93, "hydrogen_bonds_accepted": 1, "angle_from_the_leaving_atom": 91}, {"atoms": "Si2–H9", "group": "H", "length_ang": 1.495, "bond_order": 0.87, "charge": -0.24, "angle_from_the_leaving_atom": 123}, {"atoms": "Si2–H10", "group": "H", "length_ang": 1.497, "bond_order": 0.88, "charge": -0.23, "angle_from_the_leaving_atom": 118}]}, {"point": "saddle 2", "what": "Between the two ends of its descents, Si2–H3 breaks.", "unstable_mode_per_cm": "319i", "that_mode_mostly_changes": ["Si2–H3"], "free_energy_at_25_C_kJ_per_mol": {"ωB97M-V": 44.2, "PBE0-D3(BJ)": 43.4, "r²SCAN-D4": 37.5, "LC-ωPBE-D3(BJ)": 51.6, "CCSD(T)": 52.4, "ωB97M-V in C-PCM": 40.5}, "energy_without_thermal_terms_by_ωB97M-V_kJ_per_mol": -15.6, "centre": "Si2", "centre's_charge": 1.28, "centre's_neighbours": [{"atoms": "Si2–H3", "group": "H, which leaves", "length_ang": 2.305, "bond_order": 0.23, "charge": -0.49}, {"atoms": "Si2–O1", "group": "OH", "length_ang": 1.691, "bond_order": 0.67, "charge": -0.94, "hydrogen_bonds_accepted": 0, "angle_from_the_leaving_atom": 174}, {"atoms": "Si2–O4", "group": "OH", "length_ang": 1.668, "bond_order": 0.71, "charge": -0.92, "hydrogen_bonds_accepted": 1, "angle_from_the_leaving_atom": 83}, {"atoms": "Si2–H9", "group": "H", "length_ang": 1.479, "bond_order": 0.86, "charge": -0.22, "angle_from_the_leaving_atom": 77}, {"atoms": "Si2–H10", "group": "H", "length_ang": 1.473, "bond_order": 0.86, "charge": -0.21, "angle_from_the_leaving_atom": 76}]}, {"point": "intermediate 2", "what": "an intermediate with the bond broken and a new group on the centre", "molecules": "SiH₄O₂ + H⁻ + 3 H₂O", "free_energy_at_25_C_kJ_per_mol": {"ωB97M-V": 14.8, "PBE0-D3(BJ)": 10.8, "r²SCAN-D4": 2.5, "LC-ωPBE-D3(BJ)": 23.1, "CCSD(T)": 23.0, "ωB97M-V in C-PCM": 6.9}, "energy_without_thermal_terms_by_ωB97M-V_kJ_per_mol": -45.8, "centre": "Si2", "centre's_charge": 1.37, "centre's_neighbours": [{"atoms": "Si2–H3", "group": "H, which leaves", "length_ang": 3.501, "bond_order": 0, "charge": -0.54}, {"atoms": "Si2–O1", "group": "OH", "length_ang": 1.649, "bond_order": 0.76, "charge": -0.95, "hydrogen_bonds_accepted": 0, "angle_from_the_leaving_atom": 99}, {"atoms": "Si2–O4", "group": "OH", "length_ang": 1.639, "bond_order": 0.8, "charge": -0.96, "hydrogen_bonds_accepted": 0, "angle_from_the_leaving_atom": 37}, {"atoms": "Si2–H9", "group": "H", "length_ang": 1.487, "bond_order": 0.85, "charge": -0.24, "angle_from_the_leaving_atom": 85}, {"atoms": "Si2–H10", "group": "H", "length_ang": 1.479, "bond_order": 0.89, "charge": -0.2, "angle_from_the_leaving_atom": 144}]}, {"point": "saddle 3", "what": "Between the two ends of its descents, H11 moves from O4 to H3.", "unstable_mode_per_cm": "1230i", "that_mode_mostly_changes": ["H3–H11", "O4–H11"], "free_energy_at_25_C_kJ_per_mol": {"ωB97M-V": 15.9, "PBE0-D3(BJ)": 11.0, "r²SCAN-D4": -0.8, "LC-ωPBE-D3(BJ)": 24.4, "CCSD(T)": 23.7, "ωB97M-V in C-PCM": 11.7}, "energy_without_thermal_terms_by_ωB97M-V_kJ_per_mol": -37.2, "centre": "Si2", "centre's_charge": 1.35, "centre's_neighbours": [{"atoms": "Si2–H3", "group": "H₂, which leaves", "length_ang": 3.386, "bond_order": 0, "charge": -0.42}, {"atoms": "Si2–O1", "group": "OH", "length_ang": 1.659, "bond_order": 0.74, "charge": -0.96, "hydrogen_bonds_accepted": 0, "angle_from_the_leaving_atom": 101}, {"atoms": "Si2–O4", "group": "OH", "length_ang": 1.619, "bond_order": 0.87, "charge": -1.03, "hydrogen_bonds_accepted": 0, "angle_from_the_leaving_atom": 35}, {"atoms": "Si2–H9", "group": "H", "length_ang": 1.493, "bond_order": 0.83, "charge": -0.26, "angle_from_the_leaving_atom": 86}, {"atoms": "Si2–H10", "group": "H", "length_ang": 1.486, "bond_order": 0.88, "charge": -0.21, "angle_from_the_leaving_atom": 144}], "other_changing_bonds": [{"atoms": "H3–H11", "length_ang": 1.063, "bond_order": 0.44}, {"atoms": "O4–H11", "length_ang": 1.189, "bond_order": 0.44}]}, {"point": "the products' complex", "molecules": "SiH₃O₂⁻ + H₂ + 3 H₂O", "free_energy_at_25_C_kJ_per_mol": {"ωB97M-V": -90.8, "PBE0-D3(BJ)": -83.6, "r²SCAN-D4": -96.8, "LC-ωPBE-D3(BJ)": -83.0, "CCSD(T)": -92.0, "ωB97M-V in C-PCM": -94.2}, "energy_without_thermal_terms_by_ωB97M-V_kJ_per_mol": -129.0, "centre": "Si2", "centre's_charge": 1.34, "centre's_neighbours": [{"atoms": "Si2–H3", "group": "H₂, which leaves", "length_ang": 4.635, "bond_order": 0, "charge": 0.0}, {"atoms": "Si2–O1", "group": "OH", "length_ang": 1.67, "bond_order": 0.71, "charge": -0.96, "hydrogen_bonds_accepted": 0}, {"atoms": "Si2–O5", "group": "O", "length_ang": 1.6, "bond_order": 0.95, "charge": -1.09, "hydrogen_bonds_accepted": 2}, {"atoms": "Si2–H9", "group": "H", "length_ang": 1.499, "bond_order": 0.83, "charge": -0.26}, {"atoms": "Si2–H10", "group": "H", "length_ang": 1.493, "bond_order": 0.85, "charge": -0.24}]}], "barrier": {"at_25_C_kJ_per_mol": {"ωB97M-V": 56.2, "PBE0-D3(BJ)": 55.9, "r²SCAN-D4": 55.3, "LC-ωPBE-D3(BJ)": 57.8, "CCSD(T)": 65.4, "ωB97M-V in C-PCM": 56.7}, "range_over_the_methods_kJ_per_mol": 10.1, "that_range_as_percent_of_ωB97M-V's_barrier": 18, "by_ωB97M-V_it_runs": "from the reactants' complex to saddle 2", "its_parts_by_ωB97M-V_kJ_per_mol": {"energy_in_a_vacuum": 79.9, "the_continuum": -22.2, "zero_point_energy": -6.9, "thermal_enthalpy": -3.9, "minus_T_times_entropy": 9.3}, "the_same_rise_by_the_structures'_B3LYP-D4_kJ_per_mol": 77.4}, "rates": [{"celsius": 25, "barrier_by_ωB97M-V_kJ_per_mol": 56.2, "log10_of_the_rate_per_second_with_1_mol_per_L_of_etchant": {"ωB97M-V": 2.9, "PBE0-D3(BJ)": 3.0, "r²SCAN-D4": 3.1, "LC-ωPBE-D3(BJ)": 2.7, "CCSD(T)": 1.3, "ωB97M-V in C-PCM": 2.9}, "log10_of_the_dilute_rate_constant_from_the_separate_reactants_by_ωB97M-V_L_per_mol_s": 5.0}, {"celsius": 80, "barrier_by_ωB97M-V_kJ_per_mol": 57.5, "log10_of_the_rate_per_second_with_1_mol_per_L_of_etchant": {"ωB97M-V": 4.4, "PBE0-D3(BJ)": 4.4, "r²SCAN-D4": 4.5, "LC-ωPBE-D3(BJ)": 3.8, "CCSD(T)": 3.0, "ωB97M-V in C-PCM": 4.3}}], "another_path": {"mechanism": "associative: the centre takes a new group, and the bond breaks afterwards", "points": ["the reactants' complex", "saddle 1", "intermediate 1", {"point": "saddle 4", "what": "Between the two ends of its descents, Si2–H3 breaks and H13 moves from O5 to H3.", "unstable_mode_per_cm": "1167i", "that_mode_mostly_changes": ["H3–H13", "O5–H13"], "free_energy_at_25_C_kJ_per_mol": {"ωB97M-V": 53.0, "PBE0-D3(BJ)": 46.2, "r²SCAN-D4": 32.3, "LC-ωPBE-D3(BJ)": 60.2, "CCSD(T)": 60.1, "ωB97M-V in C-PCM": 45.2}, "energy_without_thermal_terms_by_ωB97M-V_kJ_per_mol": -3.9, "centre": "Si2", "centre's_charge": 1.26, "centre's_neighbours": [{"atoms": "Si2–H3", "group": "H₂, which leaves", "length_ang": 1.959, "bond_order": 0.26, "charge": -0.34}, {"atoms": "Si2–O1", "group": "OH", "length_ang": 1.668, "bond_order": 0.73, "charge": -0.94, "hydrogen_bonds_accepted": 0, "angle_from_the_leaving_atom": 86}, {"atoms": "Si2–O7", "group": "OH", "length_ang": 1.669, "bond_order": 0.73, "charge": -0.94, "hydrogen_bonds_accepted": 0, "angle_from_the_leaving_atom": 85}, {"atoms": "Si2–H9", "group": "H", "length_ang": 1.49, "bond_order": 0.82, "charge": -0.24, "angle_from_the_leaving_atom": 77}, {"atoms": "Si2–H10", "group": "H", "length_ang": 1.51, "bond_order": 0.8, "charge": -0.27, "angle_from_the_leaving_atom": 177}], "other_changing_bonds": [{"atoms": "H3–H13", "length_ang": 1.027, "bond_order": 0.43}, {"atoms": "O5–H13", "length_ang": 1.215, "bond_order": 0.43}]}, "the products' complex"], "barrier_at_25_C_kJ_per_mol": {"ωB97M-V": 64.9, "PBE0-D3(BJ)": 58.7, "r²SCAN-D4": 55.3, "LC-ωPBE-D3(BJ)": 66.4, "CCSD(T)": 73.0, "ωB97M-V in C-PCM": 61.4}}, "net_reaction": {"about": "That bond's reaction with the neutral reagent, between separate molecules in the continuum with no explicit water, each at 1 mol/L but for water, which is pure. Against eight measured equilibria, ωB97M-V's net reactions are 28 kJ/mol (109%) too favourable for the four in which HF replaces a borate's OH, and 6 (47%) off on average for the rest.", "smiles": "O + O[SiH3] >> O[SiH2]O + [H][H]", "free_energy_at_25_C_kJ_per_mol": {"ωB97M-V": -84.2, "PBE0-D3(BJ)": -76.9, "r²SCAN-D4": -89.0, "LC-ωPBE-D3(BJ)": -79.7, "CCSD(T)": -83.3, "ωB97M-V in C-PCM": -91.5}, "energy_without_thermal_terms_by_ωB97M-V_kJ_per_mol": -71.9}, "starts_in_the_search": 8666, "series": ["Si–H, with H or OH on the centre, in which what changes is the number of OH groups on the centre", "SiH₂(OH)–H with each etchant"], "structures_ang": {"the separate cluster": ["O 1.187 0.352 0.331", "Si -0.380 0.057 -0.139", "H 1.720 -0.392 0.653", "H -0.431 -0.914 -1.261", "H -1.188 -0.471 0.990", "H -0.908 1.368 -0.574"], "the reactants' complex": ["O -0.204 0.781 0.298", "Si -0.663 2.239 0.800", "H 0.123 3.344 0.164", "O -1.696 -1.015 -1.023", "O 1.603 0.228 -1.529", "O 0.983 -2.428 -0.786", "O 0.510 -1.283 1.757", "H -1.002 -1.691 -1.117", "H -2.101 2.532 0.499", "H -0.509 2.419 2.278", "H -1.219 -0.290 -0.530", "H 1.239 0.489 -2.387", "H 0.912 0.516 -0.853", "H 1.275 -1.574 -1.177", "H 0.829 -2.186 0.155", "H -0.287 -1.624 2.188", "H 0.208 -0.457 1.264"], "saddle 1": ["O -0.855 0.850 1.976", "Si -2.093 0.225 1.055", "H -2.440 -1.203 1.251", "O 1.693 0.072 1.097", "O 0.105 -0.069 -2.461", "O -0.228 -0.996 -0.082", "O 2.266 1.346 -1.341", "H 2.247 -0.544 1.599", "H -3.240 0.936 1.725", "H -2.187 0.692 -0.348", "H 0.972 -0.506 0.598", "H 0.065 0.586 1.754", "H 0.419 -0.780 -3.039", "H -0.059 -0.512 -1.551", "H -0.410 -1.938 0.044", "H 2.205 0.946 -0.445", "H 1.540 0.895 -1.831"], "intermediate 1": ["O 0.362 0.069 2.291", "Si 0.248 -1.147 0.910", "H 1.420 -0.442 0.309", "O 0.103 -2.246 -0.563", "O -0.276 2.081 -1.648", "O 0.001 2.436 1.130", "O -0.494 -0.580 -2.554", "H -0.315 -0.073 2.970", "H -1.170 -0.757 0.643", "H 0.509 -2.303 1.825", "H 0.115 1.564 1.615", "H -0.342 1.129 -1.882", "H -0.185 2.121 -0.669", "H 0.924 -2.724 -0.757", "H -0.830 2.802 1.467", "H -0.245 -1.245 -1.844", "H 0.178 -0.686 -3.243"], "saddle 2": ["O -0.103 2.191 -2.349", "Si -0.292 0.704 -1.566", "H -0.321 -1.382 -0.586", "O -0.787 1.202 -0.054", "O -1.812 -1.007 1.273", "O 1.526 1.092 1.671", "O 1.749 -1.541 0.744", "H -0.886 2.760 -2.395", "H -1.338 -0.003 -2.335", "H 1.094 0.221 -1.699", "H 1.678 0.150 1.427", "H -1.190 -1.312 0.522", "H -1.315 -1.182 2.087", "H -1.215 0.521 0.516", "H 0.737 1.323 1.143", "H 0.899 -1.511 0.189", "H 1.576 -2.224 1.411"], "intermediate 2": ["O -0.842 2.132 -0.035", "Si -1.609 1.175 1.067", "H 0.506 -1.612 0.926", "O -0.592 0.257 1.966", "O 0.620 0.721 -1.811", "O 2.442 -0.242 0.061", "O -0.630 -1.709 -1.306", "H -0.312 1.663 -0.739", "H -2.581 0.299 0.361", "H -2.306 2.099 1.988", "H -0.131 -0.553 1.520", "H 0.117 -0.128 -1.808", "H 1.381 0.508 -1.220", "H 2.672 0.382 0.767", "H 1.700 -0.800 0.449", "H -0.253 -2.465 -1.781", "H -0.182 -1.727 -0.404"], "saddle 3": ["O -0.858 2.147 -0.035", "Si -1.594 1.164 1.081", "H 0.428 -1.552 1.000", "O -0.573 0.237 1.931", "O 0.636 0.717 -1.817", "O 2.458 -0.233 0.085", "O -0.649 -1.712 -1.320", "H -0.323 1.681 -0.732", "H -2.590 0.317 0.362", "H -2.310 2.103 1.982", "H -0.058 -0.707 1.426", "H 0.131 -0.129 -1.813", "H 1.392 0.509 -1.221", "H 2.699 0.415 0.765", "H 1.717 -0.754 0.491", "H -0.263 -2.477 -1.773", "H -0.243 -1.725 -0.412"], "the products' complex": ["O -0.684 -1.693 0.750", "Si -0.532 -0.477 1.884", "H -1.165 0.195 -2.658", "O -1.769 2.347 -0.131", "O -0.057 0.928 1.286", "O 1.772 0.884 -0.574", "O 1.482 -1.792 -0.968", "H 0.091 -1.818 0.149", "H 0.419 -0.967 2.934", "H -1.893 -0.428 2.499", "H -1.845 1.866 -0.967", "H -1.100 -0.102 -1.960", "H -1.126 1.794 0.414", "H 1.062 0.936 0.151", "H 1.410 1.384 -1.320", "H 1.678 -0.821 -0.893", "H 2.260 -2.235 -0.596"], "saddle 4": ["O -0.872 1.653 -1.106", "Si -1.283 1.549 0.507", "H 0.480 0.729 0.746", "O -0.372 -2.244 1.409", "O 1.554 -1.074 -0.040", "O 1.357 0.398 -2.267", "O -1.882 0.114 1.111", "H -0.044 1.229 -1.427", "H -0.608 2.478 1.459", "H -2.620 2.237 0.376", "H 0.399 -1.947 0.851", "H 2.433 -1.076 0.371", "H 1.001 -0.088 0.406", "H 1.032 -0.140 -3.005", "H 1.515 -0.244 -1.522", "H -1.274 -0.648 1.245", "H -0.817 -2.926 0.885"]}, "run_times": ["search by a learned potential (OrbMol-v2) plus a model of solvation, 2 runs (11 to 17 atoms): 298 to 1,419 s each on 16 vCPUs (AMD EPYC).", "convergence of saddles, with the descents to their ends, by B3LYP-D4 in C-PCM water, in PySCF, 4 runs (17 atoms): 292 to 569 s each on 4 vCPUs (AMD EPYC).", "relaxation of the lowest candidates by B3LYP-D4 in C-PCM water, in PySCF, 9 runs (2 to 17 atoms): 12 to 262 s each on 4 vCPUs (AMD EPYC, Intel Xeon).", "vibrations by B3LYP-D4 in C-PCM water, in PySCF, 8 runs (17 atoms): 122 to 212 s each on 16 vCPUs (AMD EPYC, Intel Xeon).", "search by a learned potential (OrbMol-v2) plus a model of solvation, 4 runs (2 to 7 atoms): 10 to 135 s each on 4 vCPUs (AMD EPYC).", "vibrations by B3LYP-D4 in C-PCM water, in PySCF, 5 runs (2 to 11 atoms): 4 to 101 s each on 4 vCPUs (AMD EPYC).", "def2-TZVPD single points in PySCF, in four functionals in SMD water, and in ωB97M-V also in C-PCM and a vacuum, 13 runs (2 to 17 atoms): 5 to 360 s each on 4 vCPUs (AMD EPYC, Intel Xeon)."]}